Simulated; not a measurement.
{"formula": "BaSrZrSnO6", "space_group": "F-43m", "property": "electric field gradients and quadrupole couplings", "method": {"name": "r²SCAN", "program": "dft", "known_error": "In our tests on 74 crystals, 83 quadrupole couplings of various elements lay typically 10% from the measured ones, and within 25% four times in five, though small ones can be far off."}, "notes": ["The gradients are for atoms at rest. Vzz is the tensor's principal value of largest size. A coupling is the size of eQVzz/h, for the isotope's tabulated quadrupole moment Q (Stone, IAEA, INDC(NDS)-0833, 2021).", "Spin–orbit coupling is left out, which can move the gradients at and beside Sn. In our tests it moved some heavy elements' by next to nothing, and Bi's in Bi₂Se₃ by over half.", "The remaining notes are on the crystal's structure and ground state.", "The gap in r²SCAN is typically 20 to 30% too narrow, by our tests."], "structure": {"cell": {"a": 8.27}, "sites": [["Ba", "4a", 0, 0, 0], ["Sr", "4b", 0.5, 0.5, 0.5], ["Zr", "4c", 0.25, 0.25, 0.25], ["Sn", "4d", 0.75, 0.75, 0.75], ["O", "24g", 0.5016, 0.25, 0.25]], "relaxed_in": "r²SCAN", "starting_structure": "a calculated one from the Materials Project"}, "values": {"sites": {"Ba": {"Vzz_1e21_V_per_m2": 0.0}, "Sr": {"Vzz_1e21_V_per_m2": 0.0}, "Zr": {"Vzz_1e21_V_per_m2": 0.0}, "Sn": {"Vzz_1e21_V_per_m2": 0.0}, "O": {"Vzz_1e21_V_per_m2": 4.12, "asymmetry": 0.35, "Vzz_axis": "along ⟨100⟩ (along its bonds to Sn and Zr)", "isotope": "17O", "quadrupole_coupling_size_MHz": 2.55, "highest_NQR_line_MHz": 0.748}}}, "ground_state": {"method": "r²SCAN", "program": "dft", "energy_above_hull_meV_per_atom": 20, "magnetic_order": "none"}, "notes_on_the_results": {"notes": ["By Löwdin's projections, O's p orbital along the axis of Vzz holds 1.59 electrons, and the two across it 1.73 each on average. These counts move charge from anions to cations, so they compare only between sites with like neighbours, and to about 0.03 electron. In our tests an imbalance of under 0.2 electron followed the gradient poorly."]}, "run_times": {"this_property": ["r²SCAN single point with electric field gradients (10 atoms, 7×7×7 k-mesh): 6 s on 4 vCPUs (AMD EPYC).", "r²SCAN single point (10 atoms, 7×7×7 k-mesh): 8 s on 4 vCPUs (AMD EPYC).", "Together these used 56 vCPU-seconds."]}}